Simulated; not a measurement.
{"fragment": "SiF4", "formula": "SiF4", "face": "CoSi₂(110)", "about": "Part of a network of reactions for the thermal atomic layer deposition of CoSi2 on itself. The slab was cut from the crystal at rev-vdW-DF2's lattice (a = 5.349 Å), and is 7.6 Å thick, with its lowest 60% of atoms held and Co and Si outermost. In rev-vdW-DF2 its surface energy is 16% above that of the lowest face that was tried, (111), at chemical potentials midway between those of the film's equilibria with its two neighbouring solids. In rev-vdW-DF2's tests of this slab with Cl, CO and an adatom, a finer k-mesh than the energies' moved an energy of adsorption by up to 0.03 eV (1.8%), a wider cell (where the site was the same) by 0.02 eV (1.3%), and more held layers by 0.03 eV (1.8%), where the percentages are of those energies' mean size.", "method": "Plane-wave PAW DFT. rev-vdW-DF2 made the structures and vibrations, from starts that learned potentials proposed, and r²SCAN+rVV10, optB88-vdW and RPBE are single points on those structures. optB88-vdW is close kin to rev-vdW-DF2, so their agreement shows little, and RPBE has no dispersion, so it binds large fragments too weakly. A star marks what is adsorbed. Each fragment is alone in its cell on a clean face, where a film that grows is crowded and rough. Energies are electronic, with no zero-point energy unless they say so. The slab is Co30Si60, with its lowest 54 atoms held, in a cell of 1.21 nm² by 25 Å, with a dipole correction. Its k-mesh is 2×2 shifted for structures and 3×3 shifted for energies, which are extrapolated from a Gaussian smearing of 0.2 eV. Each energy had a search for lower electronic states. rev-vdW-DF2's also tested for a magnet, and the other methods have spin only where it found one. Free molecules and solids were relaxed in rev-vdW-DF2 too, in cells and meshes of their own, and each method has one cutoff for them and the slab. Atoms count as bonded within 1.22 times the sum of their covalent radii plus 0.1 Å, and hollows of different stacking aren't told apart. Wavenumbers are with the slab held still, so by the reduced mass the stretch of a bond to one of its atoms is too low, by up to about half where that atom is much the lighter.", "search": "The learned potential PET-MAD relaxed 112 starts, which were made by bringing the free molecule down onto the face, so a form that lies behind a barrier isn't among them. It then tried 96 changes to the lowest. Another learned potential relaxed 144 more starts. DFT relaxed 5 of the proposed structures.", "known_errors": ["Against 9 binding energies of H, O and small molecules on Ru, Rh and Ir, derived from measurements, the mean absolute error was 0.33 eV (29% of the mean size) in rev-vdW-DF2, 0.49 (43%) in r²SCAN+rVV10, 0.33 (29%) in optB88-vdW and 0.29 (25%) in RPBE. In rev-vdW-DF2, all of them were too strong. RPBE's error is mostly that of NH₃ and two alkanes, which it binds too weakly or not at all. In rev-vdW-DF2, 7 differences between them of over 0.2 eV (0.61 on average) were 25% off, and 100% had the right sign. So rev-vdW-DF2 missed our pass mark (0.2 eV and 25%, with differences under 50% off and 85% right in sign). Trends between faces are barely tested. No measured case had a halogen, a precursor or a large ligand, or was on Mo or a compound.", "A random 75 early fragments were searched again, about three times as hard and from another seed. In rev-vdW-DF2 that found a state over 0.1 eV lower (3% of a mean formation energy) in 6 of them, by at most 0.8 eV. The larger ones among them had had about 50 to 65 starts on PET-MAD, where later ones have 112."], "adsorption_energy_eV": {"reaction": "SiF4(g) → SiF4*", "rev-vdW-DF2": -0.22, "r²SCAN+rVV10": -0.3, "optB88-vdW": -0.29, "RPBE": 0.07, "range": "0.37 eV, 168% of their mean size (0.08 eV without RPBE)", "signs": "differ, but only by RPBE's"}, "formation_energy_eV": {"reaction": "4 HF(g) + SiH4(g) → SiF4* + 4 H2(g)", "rev-vdW-DF2": -5.37, "r²SCAN+rVV10": -5.84, "optB88-vdW": -5.65, "RPBE": -4.56, "range": "1.28 eV, 24% of their mean size (0.47 eV without RPBE)", "signs": "agree"}, "desorption": {"about": "Whole, by detailed balance with an ideal gas, assuming that every collision sticks with no barrier, on 15 sites a nm². It may react sooner. The adsorbate's atoms vibrate harmonically on a rigid slab, with imaginary modes and those under 50 cm⁻¹ raised to that, which understates the entropy of what is loosely bound.", "°C": [200, 300, 400], "rev-vdW-DF2_zero_point_change_on_adsorbing_eV": 0.02, "free_energy_of_adsorption_at_10_Pa_eV": {"rev-vdW-DF2": [0.85, 1.06, 1.27], "r²SCAN+rVV10": [0.77, 0.98, 1.18], "optB88-vdW": [0.78, 0.99, 1.19]}, "log10_rate_constant_per_s": {"rev-vdW-DF2": [13.0, 13.2, 13.3], "r²SCAN+rVV10": [12.1, 12.4, 12.7], "optB88-vdW": [12.2, 12.6, 12.8], "range": [0.9, 0.8, 0.6]}, "unbound_at_this_structure_or_too_weakly_bound_for_a_rate_in": ["RPBE"]}, "in_rev-vdW-DF2": {"bonded": "no bond to the slab", "bonds_to_the_slab_Å": "none, and the nearest contact is 3.31 Å", "own_bonds_Å": {"F1–Si2": 1.57, "Si2–F3": 1.57, "Si2–F4": 1.57, "Si2–F5": 1.57}, "bader_charge_e": -0.06, "bader_charges_e": {"F1": -0.85, "Si2": 3.31, "F3": -0.85, "F4": -0.83, "F5": -0.85}, "work_function_eV": {"clean": 5.09, "with_it": 5.04}, "largest_move_of_a_slab_atom_Å": 0.1, "wavenumbers_cm-1": "12 13 19 34 35 36 249 249 358 364 364 751 973 973 983", "structure_Å": "F1 0.00 0.00 3.21; Si2 1.11 -0.97 3.75; F3 2.53 -0.47 3.29; F4 1.06 -0.99 5.33; F5 0.86 -2.43 3.21"}, "run_times": ["a search for a fragment's poses with the learned potential PET-MAD (95 atoms): 962 s on 16 vCPUs (Intel Xeon).", "relaxations with a learned potential, and not DFT (95 atoms): 18 s on one shared H100.", "rev-vdW-DF2 relaxation of a slab, 6 runs (90 to 95 atoms): 25 to 340 s each on 16 vCPUs (AMD EPYC, Intel Xeon).", "rev-vdW-DF2 single point on a slab, with a search for lower electronic states, 3 runs (90 to 95 atoms): 59 to 470 s each on 16 vCPUs (AMD EPYC, Intel Xeon).", "r²SCAN+rVV10 single point on a slab, with a search for lower electronic states, 2 runs (90 to 95 atoms): 132 to 187 s each on 16 vCPUs (AMD EPYC).", "optB88-vdW single point on a slab, with a search for lower electronic states, 2 runs (90 to 95 atoms): 48 to 154 s each on 16 vCPUs (AMD EPYC, Intel Xeon).", "RPBE single point on a slab, with a search for lower electronic states, 2 runs (90 to 95 atoms): 38 to 50 s each on 16 vCPUs (AMD EPYC, Intel Xeon).", "rev-vdW-DF2 force constants of an adsorbate by finite differences in the DFT code (95 atoms): 337 s on 16 vCPUs (AMD EPYC)."]}